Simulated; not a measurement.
{"formula": "Ag2In2Se3S", "space_group": "C2", "property": "self-trapping of a carrier as a small polaron", "of": {"carrier": "electron"}, "method": {"name": "r²SCAN+rVV10 supercell at one k-point, searched from several distortions in PBEsol, with the carrier's self-interaction avoided by taking its energy from an orbital of the distorted, neutral cell and its forces from a run with a twentieth of it", "program": "VASP 6.6.1, with our DFT code for the permittivities", "known_error": "In 34 cases in oxides and halides, of which only three were free holes, it agreed with measurement on whether a carrier traps itself."}, "notes": ["A starting distortion around a single atom was calculated for In, and for no other element.", "Only a few of the crystal's bonds and sites were distorted, so a trap elsewhere isn't ruled out.", "The remaining notes are on the crystal's structure and ground state.", "r²SCAN+rVV10 puts Cu's and Ag's filled d levels too high, so such a compound's gap is typically 0.6 to 1.1 eV too narrow, and can close."], "structure": {"cell": {"a": 13.032, "b": 6.131, "c": 5.966, "beta": 117.44}, "sites": [["Ag", "4c", 0.1118, 0, 0.8065], ["In", "4c", 0.1266, 0.5084, 0.3721], ["Se", "2a", 0, 0.7637, 0], ["Se", "4c", 0.2403, 0.2386, 0.2365], ["S", "2b", 0, 0.292, 0.5]], "relaxed_in": "r²SCAN+rVV10", "starting_structure": "a calculated one, made by putting other elements into a structure from the Materials Project or the Crystallography Open Database and relaxing it with the learned potential PET-OMat"}, "values": {"trapping_energy_eV": 0.0}, "ground_state": {"method": "r²SCAN+rVV10", "program": "our DFT code", "energy_above_hull_meV_per_atom": 2, "magnetic_order": "none"}, "notes_on_the_results": {"notes": ["The supercell has 48 atoms, and its images lie 11.3 Å apart. In that cell, at one mean-value k-point, away from Γ, VASP relaxed two starting distortions with PBEsol, in which none bound the electron, and then the likeliest of them with r²SCAN+rVV10. In r²SCAN+rVV10, at that k-point, the undistorted cell's lowest empty orbital is 46% on Se, 25% on In, 18% on Ag and 11% on S, counting only what lies within spheres about the atoms, which would miss much of it if it is s-like.", "No self-trapped electron was found. From the likeliest starting structure it spread too far to count as localised in both functionals, even when the forces that it exerts on the atoms were artificially increased. So the trapping energy is given as 0. A large polaron, wider than the cell, isn't ruled out."]}, "run_times": {"this_property": ["Our DFT code, r²SCAN single point, 2 runs (8 atoms): 6 s (50 k-points) and 24 s (200 k-points) on 4 vCPUs (AMD EPYC).", "Our DFT code, r²SCAN single point with band energies (8 atoms, 135 k-points, bands at 179 k-points): 15 s on 16 vCPUs (AMD EPYC).", "Our DFT code, r²SCAN single point with band energies (8 atoms, 135 k-points, bands at 5 k-points): 18 s on 4 vCPUs (AMD EPYC).", "Our DFT code, r²SCAN DFPT Γ-point phonons, permittivity and Born charges with their ground state (8 atoms, 200 k-points, further k-points of its own for the field's response): 2.3 min on 16 vCPUs (AMD EPYC).", "pydefect, finite-size charge corrections: 3 s on 4 vCPUs (AMD EPYC)."]}}